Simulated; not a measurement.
{"formula": "NaSb", "space_group": "P2_1/c", "property": "band gap", "method": {"name": "HSE06, without phonons or spin–orbit coupling, but for the values that name the coupling", "program": "our DFT code"}, "notes": ["HSE06's band edges were sought on its k-mesh, at points where the ground state's bands lie at or near their edges, and where its own levels pointed to a narrower gap. So a place that symmetry doesn't fix is usually taken from those bands, and is only rough.", "The change that spin–orbit coupling makes to the gap is from HSE06 made self-consistent with it.", "Coordinates of k are in the reciprocal axes of the conventional cell."], "caution": "The crystal's structure or ground state is in some doubt; see the notes after the results.", "values": {"band_gap_eV": 0.9, "gap_type": "indirect", "valence_top_at": "near k = (0.45, 0.39, 0.03)", "conduction_bottom_at": "near k = (0.26, 0, −0.06)", "least_direct_gap_eV": 1.11, "least_direct_gap_at": "near k = (0.25, 0, 0.04)", "band_gap_with_spin_orbit_eV": 0.89, "least_direct_gap_with_spin_orbit_eV": 1.08}, "measured": ["Measured: band gap 0.8 eV (monoclinic, approximate).", "Measured: band gap 0.82 eV."], "structure": {"cell": {"a": 6.731, "b": 6.299, "c": 12.37, "beta": 117.12}, "sites": [["Na", "4e", 0.23, 0.0999, 0.3263], ["Na", "4e", 0.233, 0.6625, 0.5404], ["Sb", "4e", 0.2911, 0.1617, 0.6036], ["Sb", "4e", 0.3049, 0.598, 0.2966]], "relaxed_in": "r²SCAN+rVV10", "starting_structure": "a measured one from the Crystallography Open Database"}, "ground_state": {"method": "r²SCAN+rVV10", "program": "our DFT code", "energy_above_hull_meV_per_atom": 0, "band_gap_eV": 0.69, "band_gap_with_spin_orbit_eV": 0.68, "magnetic_order": "none"}, "notes_on_the_results": {"notes": ["The remaining notes are on the crystal's structure and ground state.", "Only estimates put some other structures of this formula higher, so one may still be lower. They rest partly on a stored DFT result in ABINIT's r²SCAN, shifted by a fit to the scale of our DFT code's r²SCAN+rVV10, and partly on a structure that a learned potential relaxed, and DFT didn't."], "on_the_method": {"known_error": "In our tests on 27 semiconductors to which it gave under 1 eV, HSE06 missed the measured gap by 0.2 eV on average."}}, "run_times": {"this_property": ["Our DFT code, HSE06 single point with band energies (16 atoms, 36 k-points, bands at 8 k-points): 29 s on 32 vCPUs (AMD EPYC).", "Our DFT code, HSE06 single point with band energies (16 atoms, 8 k-points, bands at 3 k-points): 43 s on 16 vCPUs (AMD EPYC).", "Our DFT code, HSE06+SOC single point with band energies (16 atoms, 8 k-points, bands at 3 k-points): 1.9 min on 32 vCPUs (AMD EPYC).", "Together these used 88 vCPU-minutes."]}}